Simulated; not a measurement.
{"formula": "Sr2CaSbN", "space_group": "P4/mmm", "property": "surface energy and band edges", "of": {"face": "(1 0 0)", "termination": "half a plane of SrCaN, with SrSb at 2.58 Å beneath it as cut"}, "method": {"name": "r²SCAN+rVV10 on a slab, with HSE06 for the band edges that are marked so", "program": "dft", "known_error": "In our tests on ten faces, ionisation energies were on average 0.4 eV off in HSE06 and 0.8 in r²SCAN, and up to 1.1 and 1.7 too low (MgO), and seven faces' affinities 0.3 and 0.4 eV off on average, and up to 0.9 and 1.2; the surface energy is untested."}, "notes": ["The band edges are the crystal's own, and leave out the face's states in the gap.", "The cut leaves half of one plane on each side, and a face that ends in a whole plane can have very different values.", "The cut breaks 8.0 Ca–Sb (3.65 Å), 8.0 Sr–N (2.58 Å) and 8.0 Sr–Sb (3.55 Å) bonds per nm², for the two new faces together.", "The slab is bare and stoichiometric. A learned potential (PET-OMat) chose its cut and starting positions, from which r²SCAN+rVV10 relaxed it, with its middle held. A reconstruction may have been missed.", "The values leave out spin–orbit coupling."], "caution": "Some of these results are doubtful; see the notes after them.", "values": {"surface_energy_J_per_m2": 1.05, "ionisation_energy_eV": 2.12, "electron_affinity_eV": 1.7, "ionisation_energy_hse06_eV": 2.26, "electron_affinity_hse06_eV": 1.45, "gap_at_face_eV": 0.25, "empty_surface_states_below_conduction_bottom_eV": 0.17, "tensile_surface_stress_averaged_over_directions_N_per_m": 1.0, "outer_atoms_move_out_from_slab_middle_A": {"Sr": -0.18, "Ca": -0.12, "N": -0.12}}, "structure": {"cell": {"a": 5.16, "c": 4.865}, "sites": [["Sr", "2e", 0, 0.5, 0.5], ["Ca", "1a", 0, 0, 0], ["Sb", "1c", 0.5, 0.5, 0], ["N", "1b", 0, 0, 0.5]], "relaxed_in": "r²SCAN+rVV10", "starting_structure": "a calculated one from the Alexandria database", "slab": {"atoms": 40, "thickness_A": 20.6, "surface_cell": {"a": 4.87, "b": 10.32, "gamma": 90.0}}}, "ground_state": {"method": "r²SCAN+rVV10", "program": "dft", "energy_above_hull_meV_per_atom": 16, "magnetic_order": "none"}, "notes_on_the_results": {"notes": ["Another cut of this face, which the learned potential puts about as low or lower, wasn't calculated to the end or failed a check.", "The remaining notes are on the crystal's structure and ground state.", "In r²SCAN+rVV10, a gap as narrow as this crystal's is often half the real one, or less."]}, "run_times": {"this_property": ["The learned potential PET-OMat, first guess at the structure, which DFT may not use (5 atoms): 11 s on 4 vCPUs (AMD EPYC).", "The learned potential PET-OMat, screening and relaxations of candidate slabs, 3 runs (at most 128 atoms): from 29 s (1 face) to 3.5 min (12 faces) on 16 vCPUs (AMD EPYC), summing to 4.7 min.", "r²SCAN+rVV10 single point, 9 runs (cell with vacuum): from 20 s (20 atoms, 36 k-points) to 49 s (50 atoms, 18 k-points) on 16 vCPUs (AMD EPYC), summing to 4.7 min.", "r²SCAN+rVV10 single point, 11 runs: from 8 s (5 atoms, 252 k-points) to 47 s (30 atoms, 8 k-points, cell with vacuum) on 4 vCPUs (AMD EPYC), summing to 4.2 min.", "r²SCAN+rVV10 relaxation in a fixed cell, 6 runs (cell with vacuum): from 24 s (20 atoms, 20 k-points, 5 steps) to 79 s (50 atoms, 15 k-points, 6 steps) on 16 vCPUs (AMD EPYC), summing to 4.6 min.", "r²SCAN+rVV10 single point with band energies, 3 runs (cell with vacuum): from 55 s (30 atoms, 24 k-points, bands at 22 k-points) to 1.7 min (50 atoms, 18 k-points, bands at 18 k-points) on 16 vCPUs (AMD EPYC), summing to 3.8 min.", "r²SCAN+rVV10 single point with band energies, 2 runs (5 atoms, bands at 1 k-point): 6 s (128 k-points) and 7 s (108 k-points) on 4 vCPUs (AMD EPYC).", "HSE06 single point (5 atoms, 108 k-points): 10 s on 16 vCPUs (AMD EPYC).", "HSE06 single point, 3 runs (cell with vacuum): from 62 s (20 atoms, 12 k-points) to 2.0 min (30 atoms, 8 k-points) on 16 vCPUs (AMD EPYC), summing to 4.8 min.", "Together these used 6.4 vCPU-hours.", "These runs were for 5 cuts of its faces together."]}}